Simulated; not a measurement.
{"formula": "Na2Co(SeO4)2·2H2O", "space_group": "P-1", "property": "phonon spectrum", "method": {"name": "harmonic phonons by finite displacements in r²SCAN+U", "program": "The DFT code for the forces and phonopy 4.13 for the interpolation, with our own scripts for the force constants and sums", "known_error": "In our tests of r²SCAN on magnetic insulators, mostly with a U, the highest optical frequency at Γ, without any longitudinal shift, was typically 1% from the measured one and at worst 35% (17 crystals), and the entropy, which lacks the spins' part, up to 22% too low (4)."}, "notes": ["The force constants are from frozen waves at 8 distinct wavevectors, on a superlattice that is at least 11 Å across.", "The LO–TO splitting is from Born charges and ε∞ found by perturbation theory with PBEsol+U, on the crystal as relaxed in PBEsol+U, with a U of 3.32 eV on Co, so the longitudinal modes and the highest frequency are less sure than the rest.", "The optical frequencies at Γ are without the shift of the longitudinal modes.", "The sums over the modes are given whether or not the crystal survives to each temperature, and leave out anharmonicity, thermal expansion and the spins' part.", "An instability between the calculated wavevectors could be missed, as could a weak one to a uniform strain.", "The Debye temperature is that of a Debye spectrum with the same mean frequency, and can lie far from the usual one, which rests on the sound waves.", "The dispersion's lines are in the reciprocal axes of the conventional cell, and run from Γ up to the wave that doubles the primitive cell. A point with * is interpolated, which is least sure for the lowest branches, and can make a real mode imaginary. At ζ = 0 the longitudinal modes have their shift for that direction.", "Wavevectors q are in the reciprocal axes of the conventional cell.", "The remaining notes are on the crystal's structure and ground state.", "In our tests on oxides, the gap in r²SCAN with a U missed measured ones by 0.5 eV on average, and was about as often too wide as too narrow.", "r²SCAN+U can choose the wrong magnetic order, or give one to a crystal that really has none."], "values": {"has_imaginary_modes": false, "highest_frequency_cm-1": 3478, "optical_frequencies_at_gamma_cm-1": [81, 90, 92, 103, 113, 129, 131, 139, 154, 155, 158, 159, 172, 196, 203, 219, 220, 239, 253, 272, 276, 286, 335, 346, 346, 365, 382, 405, 416, 429, 434, 436, 448, 463, 661, 670, 762, 790, 796, 801, 821, 829, 839, 843, 855, 905, 916, 926, 1638, 1714, 3262, 3274, 3394, 3408], "highest_longitudinal_frequency_at_gamma_cm-1": 3478, "frequencies_at_zone_boundary_cm-1": {"q = (0, 1/2, 1/2)": [45, 62, 90, 97, 100, 108, 111, 119, 124, 131, 136, 146, 151, 158, 165, 166, 185, 188, 212, 223, 245, 267, 272, 282, 284, 335, 339, 354, 366, 393, 400, 413, 416, 445, 453, 453, 481, 665, 668, 771, 788, 803, 825, 829, 835, 836, 851, 871, 895, 912, 952, 1637, 1714, 3265, 3309, 3395, 3416], "q = (0, 1/2, 0)": [46, 75, 82, 97, 98, 101, 113, 117, 127, 129, 131, 140, 149, 163, 169, 172, 178, 195, 204, 221, 244, 254, 269, 278, 288, 338, 344, 348, 375, 383, 413, 416, 431, 432, 441, 457, 483, 658, 674, 783, 785, 791, 804, 821, 830, 843, 852, 884, 912, 921, 937, 1638, 1714, 3272, 3282, 3414, 3425], "q = (0, 0, 1/2)": [49, 53, 72, 76, 91, 99, 103, 120, 121, 134, 146, 150, 156, 158, 168, 173, 200, 201, 220, 228, 238, 265, 271, 276, 280, 336, 337, 351, 373, 388, 405, 409, 430, 431, 448, 452, 467, 666, 668, 776, 781, 799, 801, 826, 834, 850, 857, 884, 896, 924, 925, 1643, 1715, 3263, 3276, 3396, 3440], "q = (1/2, 1/2, 0)": [72, 77, 85, 86, 102, 108, 108, 120, 129, 136, 144, 144, 146, 159, 165, 178, 181, 210, 218, 219, 234, 249, 276, 279, 291, 333, 338, 360, 373, 391, 414, 415, 426, 438, 441, 444, 467, 661, 673, 763, 800, 813, 821, 833, 834, 845, 845, 871, 905, 918, 937, 1640, 1717, 3266, 3275, 3399, 3412], "q = (1/2, 0, 0)": [76, 76, 92, 95, 109, 116, 116, 123, 128, 128, 142, 146, 148, 162, 162, 170, 184, 195, 205, 212, 235, 250, 278, 280, 291, 336, 345, 348, 363, 403, 408, 417, 430, 431, 444, 449, 479, 662, 677, 773, 785, 808, 812, 824, 839, 845, 854, 880, 909, 910, 928, 1640, 1718, 3265, 3287, 3398, 3419], "q = (1/2, 0, 1/2)": [81, 82, 87, 93, 102, 113, 113, 130, 130, 137, 145, 146, 147, 170, 173, 179, 185, 196, 203, 210, 237, 250, 267, 284, 285, 334, 340, 358, 363, 397, 401, 415, 421, 444, 445, 458, 473, 671, 672, 770, 787, 797, 814, 824, 830, 846, 870, 872, 896, 910, 932, 1640, 1717, 3265, 3289, 3396, 3413], "q = (1/2, 1/2, 1/2)": [84, 86, 89, 94, 95, 110, 111, 114, 130, 133, 136, 144, 146, 160, 170, 178, 195, 212, 217, 223, 231, 259, 267, 278, 283, 331, 355, 362, 368, 395, 404, 408, 427, 432, 442, 448, 469, 665, 668, 780, 788, 809, 810, 817, 831, 850, 866, 873, 893, 912, 943, 1641, 1716, 3264, 3280, 3397, 3413]}, "dispersion_cm-1": {"(ζ, 0, 0)": {"ζ = 0": [0, 0, 0, 81, 90, 92, 103, 113, 129, 131, 139, 155, 158, 159, 160, 177, 196, 205, 220, 233, 245, 253, 272, 281, 289, 339, 346, 346, 367, 382, 413, 427, 429, 434, 440, 448, 465, 661, 680, 762, 796, 798, 806, 829, 839, 843, 855, 878, 906, 916, 927, 1638, 1714, 3263, 3288, 3394, 3424], "ζ = 1/4*": [38, 45, 81, 87, 101, 104, 111, 120, 126, 130, 137, 143, 151, 156, 170, 175, 197, 203, 215, 219, 234, 251, 277, 279, 290, 337, 346, 351, 360, 394, 409, 422, 426, 439, 441, 448, 472, 661, 678, 767, 788, 804, 809, 828, 839, 845, 854, 880, 903, 918, 926, 1639, 1716, 3263, 3288, 3396, 3422], "ζ = 1/2": [76, 76, 92, 95, 109, 116, 116, 123, 128, 128, 142, 146, 148, 162, 162, 170, 184, 195, 205, 212, 235, 250, 278, 280, 291, 336, 345, 348, 363, 403, 408, 417, 430, 431, 444, 449, 479, 662, 677, 773, 785, 808, 812, 824, 839, 845, 854, 880, 909, 910, 928, 1640, 1718, 3265, 3287, 3398, 3419]}, "(0, ζ, 0)": {"ζ = 0": [0, 0, 0, 81, 90, 95, 103, 113, 131, 136, 139, 154, 155, 159, 172, 175, 196, 203, 220, 223, 240, 253, 272, 279, 299, 337, 346, 346, 366, 382, 406, 423, 429, 434, 448, 457, 470, 661, 676, 762, 794, 796, 805, 829, 839, 839, 855, 885, 905, 916, 937, 1640, 1714, 3263, 3291, 3394, 3472], "ζ = 1/4*": [37, 46, 71, 86, 92, 102, 105, 118, 125, 125, 133, 143, 154, 162, 168, 178, 185, 199, 219, 227, 233, 257, 273, 283, 288, 335, 344, 352, 368, 387, 407, 417, 428, 435, 442, 464, 473, 659, 675, 768, 789, 798, 805, 824, 834, 847, 850, 885, 909, 918, 938, 1639, 1714, 3266, 3288, 3400, 3452], "ζ = 1/2": [46, 75, 82, 97, 98, 101, 113, 117, 127, 129, 131, 140, 149, 163, 169, 172, 178, 195, 204, 221, 244, 254, 269, 278, 288, 338, 344, 348, 375, 383, 413, 416, 431, 432, 441, 457, 483, 658, 674, 783, 785, 791, 804, 821, 830, 843, 852, 884, 912, 921, 937, 1638, 1714, 3272, 3282, 3414, 3425]}, "(0, 0, ζ)": {"ζ = 0": [0, 0, 0, 81, 90, 97, 103, 120, 131, 131, 139, 155, 157, 159, 161, 187, 196, 207, 220, 223, 244, 253, 272, 279, 286, 335, 346, 346, 372, 382, 405, 429, 429, 434, 442, 448, 464, 661, 671, 762, 790, 796, 804, 829, 834, 839, 855, 881, 905, 916, 935, 1643, 1714, 3263, 3278, 3394, 3448], "ζ = 1/4*": [33, 34, 59, 78, 84, 93, 109, 122, 126, 131, 139, 152, 157, 159, 163, 182, 200, 204, 220, 224, 240, 260, 273, 276, 283, 334, 343, 349, 372, 385, 405, 420, 430, 432, 446, 450, 466, 663, 670, 767, 787, 797, 803, 827, 834, 845, 855, 883, 901, 918, 932, 1643, 1715, 3263, 3277, 3395, 3444], "ζ = 1/2": [49, 53, 72, 76, 91, 99, 103, 120, 121, 134, 146, 150, 156, 158, 168, 173, 200, 201, 220, 228, 238, 265, 271, 276, 280, 336, 337, 351, 373, 388, 405, 409, 430, 431, 448, 452, 467, 666, 668, 776, 781, 799, 801, 826, 834, 850, 857, 884, 896, 924, 925, 1643, 1715, 3263, 3276, 3396, 3440]}}, "density_of_states": {"bin_width_cm-1": 200, "percent_of_modes": [30, 22, 12, 8, 17, 0, 0, 0, 4, 0, 0, 0, 0, 0, 0, 0, 5, 2]}, "mean_frequency_cm-1": 652, "mean_frequency_by_element_cm-1": {"Na": 158, "Co": 198, "H": 1695, "Se": 334, "O": 442}, "debye_temperature_of_the_mean_frequency_K": 1250, "widest_gap_cm-1": 1544, "branch_groups": [{"branches": 25, "range_cm-1": [0, 306], "kinetic_energy_percent": {"O": 50, "Na": 24, "Se": 14, "Co": 11}}, {"branches": 4, "range_cm-1": [331, 375], "kinetic_energy_percent": {"O": 93}}, {"branches": 8, "range_cm-1": [382, 483], "kinetic_energy_percent": {"O": 80, "Se": 13}}, {"branches": 2, "range_cm-1": [658, 682], "kinetic_energy_percent": {"H": 91}}, {"branches": 12, "range_cm-1": [762, 952], "kinetic_energy_percent": {"O": 58, "H": 32, "Se": 11}}, {"branches": 1, "range_cm-1": [1637, 1645], "kinetic_energy_percent": {"H": 94}}, {"branches": 1, "range_cm-1": [1713, 1718], "kinetic_energy_percent": {"H": 94}}, {"branches": 2, "range_cm-1": [3262, 3326], "kinetic_energy_percent": {"H": 94}}, {"branches": 2, "range_cm-1": [3393, 3478], "kinetic_energy_percent": {"H": 94}}], "zero_point_energy_meV_per_atom": 121.2, "vibrational_free_energy_meV_per_atom": {"50 K": 121, "100 K": 119, "200 K": 110, "298 K": 95, "600 K": 16, "1000 K": -136}, "vibrational_entropy_J_per_K_mol_atoms": {"50 K": 1.5, "100 K": 5.1, "200 K": 12.2, "298 K": 18.1, "600 K": 31.0, "1000 K": 41.9}, "isochoric_heat_capacity_J_per_K_mol_atoms": {"50 K": 3.2, "100 K": 7.6, "200 K": 13.0, "298 K": 16.1, "600 K": 20.4, "1000 K": 22.3}, "isochoric_specific_heat_at_298_K_J_per_g_K": 0.717, "mean_on_site_force_constant_N_per_m": {"Na": 41, "Co": 183, "H": 252, "Se": 941, "O": 320}, "rms_displacement_along_one_axis_at_298_K_Å": {"Na": 0.147, "Co": 0.096, "H": 0.164, "Se": 0.091, "O": 0.118}, "rms_displacement_along_one_axis_at_0_K_Å": {"Na": 0.074, "Co": 0.044, "H": 0.133, "Se": 0.038, "O": 0.065}, "rms_displacement_by_axis_at_298_K_Å": {"Na": {"a": 0.129, "b": 0.134, "c": 0.168}, "Co": {"a": 0.095, "b": 0.098, "c": 0.093}, "H": {"a": 0.179, "b": 0.173, "c": 0.152}, "Se": {"a": 0.085, "b": 0.093, "c": 0.093}, "O": {"a": 0.117, "b": 0.12, "c": 0.117}}}, "structure": {"cell": {"a": 5.526, "b": 5.939, "c": 7.172, "alpha": 108.56, "beta": 98.63, "gamma": 107.51}, "sites": [["Na", "2i", 0.3442, 0.7186, 0.2504], ["Co", "1a", 0, 0, 0], ["H", "2i", 0.0807, 0.1554, 0.7012], ["H", "2i", 0.14, 0.1218, 0.3905], ["Se", "2i", 0.3289, 0.6663, 0.7601], ["O", "2i", 0.0695, 0.9584, 0.2721], ["O", "2i", 0.0787, 0.6626, 0.8647], ["O", "2i", 0.2843, 0.3656, 0.6281], ["O", "2i", 0.3509, 0.8314, 0.6167], ["O", "2i", 0.4023, 0.228, 0.0489]], "relaxed_in": "r²SCAN+U (U = 2.3 eV on Co)", "starting_structure": "a measured one from the Crystallography Open Database"}, "ground_state": {"method": "r²SCAN+U", "program": "dft", "energy_above_hull_meV_per_atom": 0, "magnetic_order": "antiferromagnetic"}, "notes_on_the_results": {"notes": ["The zone's boundary is listed only where a wave doubles the cell. The softest mode there has 39% of its kinetic energy on O, 38% on Se and 19% on Co, and moves the atoms mostly along a. O moves furthest.", "The forces are those of its calculated antiferromagnetic order at 0 K."]}, "run_times": {"this_property": ["r²SCAN+U single point, 279 runs (spin-polarised): from 21 s (38 atoms, 32 k-points) to 87 s (76 atoms, 16 k-points) on 16 vCPUs, summing to 3.5 h.", "PBEsol+U single point, 3 runs (38 atoms, spin-polarised): from 11 s (24 k-points) to 47 s (112 k-points) on 16 vCPUs (AMD EPYC), summing to 69 s.", "PBEsol+U search for the lowest filling of the orbitals (38 atoms, 8 k-points, spin-polarised, light settings): 99 s on 4 vCPUs (AMD EPYC).", "PBEsol+U relaxation (38 atoms, 24 k-points, spin-polarised, 7 steps): 54 s on 16 vCPUs (AMD EPYC).", "PBEsol+U single point with band energies, 2 runs (38 atoms, 112 k-points, spin-polarised): 45 s (bands at 29 k-points) and 60 s (bands at 117 k-points) on 16 vCPUs (AMD EPYC).", "PBEsol+U DFPT permittivity and Born charges with their ground state (38 atoms, 48 k-points, further k-points of its own for the field's response, spin-polarised): 7.5 min on 16 vCPUs (AMD EPYC).", "phonopy, phonon spectrum and thermal properties from given force constants (19 atoms): 12 s on 4 vCPUs (AMD EPYC).", "phonopy, phonon density of states from given force constants (19 atoms): 6 s on 4 vCPUs (AMD EPYC).", "phonopy, phonon dispersion from given force constants (19 atoms): 2 s on 4 vCPUs (AMD EPYC).", "Together these used 58 vCPU-hours."]}}